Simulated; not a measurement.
{"material": "amorphous SiO₂/largely crystalline HfO₂ with an oxide layer of 50% Al and 50% Mg", "family": "dipole layers between amorphous silica and largely crystalline hafnia", "design": {"dopant": "Al", "codopant": "Mg", "share": 50}, "added_cations_1e14_per_cm2": {"Al": 3.63, "Mg": 3.63}, "method": "Learned potentials made this structure. NEP89 quenched the two films, and PET-MAD relaxed them, and then, with every mass set to 25 u, melted the middle of the stack at 5000 K, held it at 3200 K for 4.5 ps, cooled it to 1400 K in 9 ps and then to 100 K, and relaxed it. r²SCAN at 500 eV (PAW, Γ point, dipole correction) then relaxed it for up to 12 steps, towards 0.12 eV/Å. Atoms tagged 0 stayed where the potentials put them, and those tagged 2 moved as one body. The undoped stacks' and crystalline oxides' values were calculated beforehand in the DFT code, with the same PAW files. A threshold shift is the vacuum step of a blank, which is the same stack with a layer of HfO₂, less this stack's.", "check_against_measurements": "This method missed its check: for six elements, differences between mean shifts were 0.32 V off, where 0.25 was allowed and predicting no change gives 0.44. That supports a large change's direction, and not its size. The other quantities are unchecked. Measured with Al alone, in other stacks: +40 mV for each 10¹⁴/cm² (Suarez-Segovia et al., IEEE Electron Device Letters), and +0.12 V for 0.56 nm of its oxide (Zheng et al., IEEE Transactions on Electron Devices, 2022).", "limits": "There is no silicon channel, gate metal or fixed charge, and the layer was put at the interface by hand. The potentials have no explicit long-range electrostatics. PET-MAD's energies favour large dipoles more than r²SCAN's do, so it probably exaggerates differences between layers. The slab's free faces can set its gap. The melt's height is fixed by an assumed volume for each oxide, which the added thickness mostly repeats.", "note": "This is one small glass. Its step scatters from glass to glass by 0.6 to 1.2 V, depending on the layer, so only the mean of many is a prediction. A state's shares are as the DFT code divides it among the atoms, and another division would give other shares.", "zero_of_the_shifts": "The blank only adds HfO₂ to HfO₂, which should shift nothing, yet its vacuum step lies 0.26 ± 0.05 V from that of the stack with no layer, for an unknown cause. So the zero of these shifts is unsure by about that much, and those from the blank were mostly more negative than the measured ones.", "threshold_shift_of_all_cells_V": {"mean": -0.264, "standard_error": 0.083, "cells": 128, "mean_from_the_stack_with_no_layer": 0.0}, "r2SCAN": {"vacuum_step_hafnia_less_silica_eV": -0.486, "slab_gap_eV": 3.952, "highest_filled_state_shares": {"O": 0.95, "Si": 0.0, "Hf": 0.04, "Al": 0.0, "Mg": 0.0}, "lowest_empty_state_shares": {"O": 0.58, "Si": 0.38, "Hf": 0.01, "Al": 0.0, "Mg": 0.02}, "threshold_shift_V": -0.287, "largest_force_left_eV_per_angstrom": 0.139, "dopants": {"Al": {"effective_coordination_number": 4.0, "oxygen_bond_angstrom": 1.785, "share_of_its_oxygens_on_Si": 0.35, "share_of_its_oxygens_on_Hf": 0.71}, "Mg": {"effective_coordination_number": 4.38, "oxygen_bond_angstrom": 2.024, "share_of_its_oxygens_on_Si": 0.56, "share_of_its_oxygens_on_Hf": 0.44}}, "Si_O_Si_bridges": 41, "oxygens_on_one_Si": 13, "O_O_bonds": 0}, "structure_from_the_learned_potentials": {"cell_angstrom": [10.5, 10.5, 28.0], "elements": "O O O O O O Si O O O O Si O Si O O O O O O Si Si O O O Si O O Si Si O O Si O O O Si Si O O O Si O Si O Si O O O O O Si Si Si O O Si Si O Si O Si O Si O O O Si O O O Si O O O Hf O O O Hf Hf Hf O O O Hf Hf O O O O O O O O O O O Hf O O Hf O Hf O Hf O O Hf Hf O O Hf O O Hf Hf Hf O O O O O Hf Hf Hf O O O O O O Hf O O O Hf Hf O O Hf Hf O O O Al O O Al Mg O Mg O Al Al O O O Mg O O Mg", "tags": "100011010110110101000100011010111101001101001011100110001101101100100010121122221211212212122221111112212112212121122112222121111212211211122212111111111111111111", "positions_angstrom": [[1.327, 6.023, 13.921], [0.661, 9.747, 8.027], [6.392, 0.08, 5.763], [7.056, 6.276, 7.652], [9.494, 1.89, 11.469], [6.925, 4.463, 9.84], [3.548, 4.322, 8.274], [1.31, 0.995, 12.259], [1.014, 5.761, 5.404], [1.538, 9.454, 10.603], [4.218, 1.713, 11.858], [2.032, 4.522, 5.703], [3.239, 7.192, 11.705], [6.775, 9.58, 9.744], [0.21, 8.219, 5.909], [8.418, 2.179, 9.271], [8.786, 9.761, 6.752], [3.382, 5.274, 9.631], [6.623, 9.384, 8.177], [3.448, 2.837, 8.922], [7.683, 5.137, 8.583], [5.437, 0.78, 11.484], [4.848, 4.446, 7.305], [6.923, 8.059, 5.827], [3.56, 4.6, 5.052], [10.276, 6.367, 9.357], [5.311, 5.702, 11.219], [0.083, 6.417, 7.816], [1.517, 10.387, 9.263], [8.781, 2.547, 7.777], [6.691, 8.21, 10.57], [3.284, 4.786, 12.56], [1.537, 9.904, 12.184], [6.275, 9.118, 17.405], [0.452, 0.403, 5.649], [1.282, 3.368, 11.355], [10.4, 6.648, 6.206], [6.131, 1.59, 6.33], [0.669, 6.705, 10.539], [8.263, 8.733, 12.614], [1.228, 3.154, 5.254], [2.832, 5.509, 14.046], [7.602, 1.926, 6.889], [0.953, 1.858, 6.216], [2.854, 9.432, 12.964], [5.069, 4.354, 5.698], [8.782, 5.972, 9.498], [6.897, 1.545, 11.53], [6.753, 3.947, 12.572], [2.431, 1.623, 6.825], [10.278, 2.245, 7.27], [0.564, 2.004, 11.134], [8.231, 1.352, 10.644], [3.51, 1.493, 8.017], [5.62, 2.829, 5.378], [5.017, 1.381, 7.483], [7.114, 7.72, 12.09], [6.743, 5.017, 11.415], [8.871, 6.285, 5.719], [3.739, 5.716, 11.193], [0.802, 1.271, 9.686], [7.275, 6.494, 6.061], [5.825, 7.614, 13.021], [9.275, 9.574, 13.549], [2.263, 4.556, 7.315], [8.531, 4.134, 7.645], [8.194, 10.297, 10.141], [10.399, 9.663, 6.582], [6.222, 5.468, 5.306], [3.064, 0.186, 8.826], [0.277, 9.074, 12.884], [7.186, 9.444, 6.642], [2.066, 9.503, 17.872], [4.054, 10.218, 22.936], [4.08, 7.836, 17.149], [4.291, 2.732, 15.853], [9.29, 2.572, 20.935], [7.55, 7.778, 22.891], [7.556, 10.221, 22.939], [5.801, 3.819, 22.519], [5.725, 2.523, 18.715], [7.553, 1.161, 21.414], [7.48, 3.687, 18.185], [7.521, 1.422, 19.331], [4.052, 2.525, 22.886], [2.153, 2.343, 18.8], [4.056, 6.406, 21.413], [9.303, 0.042, 21.125], [0.722, 3.667, 18.265], [4.051, 4.969, 22.944], [0.525, 6.916, 19.296], [2.296, 2.565, 20.933], [0.556, 4.965, 22.948], [9.298, 7.819, 20.933], [5.805, 0.042, 21.121], [7.669, 6.776, 15.675], [9.121, 0.665, 13.642], [5.511, 0.052, 10.035], [0.764, 4.771, 16.578], [5.951, 6.016, 17.477], [3.876, 6.619, 14.595], [5.806, 9.07, 22.511], [5.799, 2.569, 20.93], [7.497, 4.993, 16.506], [7.551, 4.97, 22.948], [9.078, 2.528, 18.741], [5.68, 4.35, 15.439], [0.546, 2.523, 22.889], [9.3, 3.82, 22.523], [5.658, 7.608, 18.788], [5.805, 5.29, 21.129], [3.625, 10.256, 15.534], [7.553, 6.409, 21.418], [4.036, 6.455, 19.355], [9.229, 1.4, 17.155], [2.307, 9.067, 22.511], [0.557, 6.403, 21.416], [7.962, 8.459, 16.511], [2.917, 1.958, 14.361], [2.312, 7.814, 20.926], [7.546, 2.527, 22.891], [4.06, 7.776, 22.884], [9.305, 5.293, 21.136], [2.466, 7.705, 18.702], [4.053, 1.156, 21.411], [4.156, 5.903, 16.522], [0.558, 0.41, 15.64], [7.692, 6.983, 19.21], [0.532, 1.232, 19.218], [0.562, 7.774, 22.883], [3.997, 1.438, 19.312], [2.305, 5.287, 21.126], [9.304, 9.072, 22.516], [5.373, 1.362, 17.141], [9.458, 5.302, 16.949], [0.554, 10.214, 22.942], [9.586, 1.857, 15.224], [4.228, 10.024, 17.462], [4.348, 3.756, 17.744], [2.301, 0.039, 21.122], [0.552, 1.155, 21.416], [2.302, 3.819, 22.519], [2.638, 1.757, 16.965], [5.806, 7.818, 20.926], [4.228, 9.064, 19.238], [2.197, 0.818, 15.506], [2.207, 6.092, 17.267], [9.417, 8.758, 17.877], [6.585, 3.339, 14.163], [1.117, 7.12, 12.361], [7.746, 6.23, 11.865], [4.277, 0.587, 13.799], [0.399, 3.278, 15.32], [4.319, 8.4, 12.652], [9.385, 7.556, 19.151], [2.96, 4.431, 15.33], [8.054, 3.339, 15.157], [9.042, 9.118, 15.068], [0.228, 10.294, 17.544], [5.299, 10.008, 12.524], [5.548, 1.975, 14.444], [2.759, 2.782, 12.513]]}, "structure_after_r2SCAN": {"cell_angstrom": [10.5, 10.5, 28.0], "elements": "O O O O O O Si O O O O Si O Si O O O O O O Si Si O O O Si O O Si Si O O Si O O O Si Si O O O Si O Si O Si O O O O O Si Si Si O O Si Si O Si O Si O Si O O O Si O O O Si O O O Hf O O O Hf Hf Hf O O O Hf Hf O O O O O O O O O O O Hf O O Hf O Hf O Hf O O Hf Hf O O Hf O O Hf Hf Hf O O O O O Hf Hf Hf O O O O O O Hf O O O Hf Hf O O Hf Hf O O O Al O O Al Mg O Mg O Al Al O O O Mg O O Mg", "tags": "100011010110110101000100011010111101001101001011100110001101101100100010121122221211212212122221111112212112212121122112222121111212211211122212111111111111111111", "positions_angstrom": [[1.32, 5.985, 13.937], [0.661, 9.747, 8.027], [6.392, 0.08, 5.763], [7.056, 6.276, 7.652], [9.502, 1.928, 11.442], [6.9, 4.463, 9.814], [3.548, 4.322, 8.274], [1.32, 0.97, 12.24], [1.014, 5.761, 5.404], [1.574, 9.438, 10.589], [4.231, 1.64, 11.834], [2.032, 4.522, 5.703], [3.206, 7.173, 11.72], [6.799, 9.564, 9.744], [0.21, 8.219, 5.909], [8.409, 2.176, 9.266], [8.786, 9.761, 6.752], [3.383, 5.303, 9.591], [6.623, 9.384, 8.177], [3.448, 2.837, 8.922], [7.683, 5.137, 8.583], [5.459, 0.701, 11.492], [4.848, 4.446, 7.305], [6.923, 8.059, 5.827], [3.56, 4.6, 5.052], [10.28, 6.353, 9.355], [5.307, 5.734, 11.192], [0.083, 6.417, 7.816], [1.524, 10.375, 9.261], [8.781, 2.547, 7.777], [6.732, 8.179, 10.538], [3.276, 4.772, 12.472], [1.582, 9.88, 12.171], [6.359, 9.269, 17.36], [0.452, 0.403, 5.649], [1.31, 3.345, 11.333], [10.4, 6.648, 6.206], [6.131, 1.59, 6.33], [0.679, 6.661, 10.54], [8.306, 8.709, 12.558], [1.228, 3.154, 5.254], [2.864, 5.55, 13.91], [7.602, 1.926, 6.889], [0.953, 1.858, 6.216], [2.858, 9.403, 13.0], [5.069, 4.354, 5.698], [8.79, 5.96, 9.494], [6.908, 1.501, 11.533], [6.745, 3.937, 12.509], [2.431, 1.623, 6.825], [10.278, 2.245, 7.27], [0.575, 1.987, 11.121], [8.238, 1.346, 10.641], [3.51, 1.493, 8.017], [5.62, 2.829, 5.378], [5.017, 1.381, 7.483], [7.135, 7.71, 12.064], [6.734, 5.029, 11.38], [8.871, 6.285, 5.719], [3.734, 5.742, 11.144], [0.796, 1.253, 9.676], [7.275, 6.494, 6.061], [5.892, 7.58, 13.039], [9.308, 9.562, 13.483], [2.263, 4.556, 7.315], [8.531, 4.134, 7.645], [8.221, 10.291, 10.126], [10.399, 9.663, 6.582], [6.222, 5.468, 5.306], [3.064, 0.186, 8.826], [0.3, 9.048, 12.828], [7.186, 9.444, 6.642], [2.18, 9.542, 17.697], [4.201, 10.252, 22.737], [4.247, 7.877, 16.975], [4.337, 2.757, 15.748], [9.438, 2.605, 20.735], [7.697, 7.812, 22.691], [7.703, 10.254, 22.74], [5.948, 3.853, 22.319], [5.953, 2.579, 18.574], [7.7, 1.194, 21.214], [7.661, 3.769, 18.06], [7.675, 1.49, 19.134], [4.199, 2.559, 22.686], [2.434, 2.612, 18.59], [4.204, 6.439, 21.213], [9.45, 0.075, 20.926], [0.882, 3.741, 17.938], [4.198, 5.002, 22.745], [0.657, 6.936, 19.105], [2.444, 2.599, 20.734], [0.704, 4.998, 22.749], [9.445, 7.853, 20.734], [5.952, 0.076, 20.922], [7.603, 6.936, 15.749], [9.134, 0.651, 13.553], [5.528, 0.018, 10.029], [0.852, 4.896, 16.252], [5.966, 5.908, 17.457], [3.847, 6.779, 14.342], [5.953, 9.104, 22.312], [5.946, 2.602, 20.731], [7.59, 5.072, 16.422], [7.698, 5.003, 22.749], [9.319, 2.571, 18.569], [5.749, 4.395, 15.381], [0.694, 2.556, 22.69], [9.447, 3.853, 22.324], [5.763, 7.652, 18.605], [5.952, 5.323, 20.929], [3.798, 10.243, 15.457], [7.7, 6.442, 21.219], [4.127, 6.489, 19.168], [9.328, 1.45, 16.983], [2.454, 9.101, 22.312], [0.704, 6.436, 21.217], [8.058, 8.615, 16.507], [2.986, 1.945, 14.322], [2.46, 7.848, 20.727], [7.693, 2.56, 22.692], [4.207, 7.809, 22.685], [9.452, 5.326, 20.937], [2.573, 7.751, 18.52], [4.2, 1.19, 21.212], [4.253, 5.992, 16.388], [0.653, 0.45, 15.495], [7.846, 7.07, 18.932], [0.68, 1.398, 19.03], [0.709, 7.807, 22.684], [4.194, 1.415, 19.121], [2.452, 5.321, 20.927], [9.451, 9.105, 22.317], [5.548, 1.504, 16.986], [9.573, 5.436, 16.69], [0.702, 10.248, 22.742], [9.694, 1.897, 15.065], [4.303, 10.194, 17.44], [4.177, 3.719, 17.722], [2.448, 0.073, 20.923], [0.699, 1.188, 21.216], [2.45, 3.852, 22.319], [2.796, 1.624, 16.895], [5.953, 7.851, 20.727], [4.301, 9.07, 19.095], [2.317, 0.724, 15.423], [2.304, 6.178, 17.048], [9.581, 8.899, 17.794], [6.657, 3.37, 14.115], [1.041, 7.11, 12.37], [7.76, 6.213, 11.833], [4.382, 0.59, 13.762], [0.489, 3.33, 15.085], [4.276, 8.225, 12.916], [9.543, 7.616, 18.964], [3.094, 4.508, 15.175], [8.141, 3.396, 15.065], [9.14, 9.102, 14.999], [0.386, 10.42, 17.455], [5.338, 9.945, 12.543], [5.605, 2.025, 14.366], [2.793, 2.742, 12.47]]}, "run_times": ["melt and quench of 2 cells with the learned potential PET-MAD, 64 runs (162 atoms): 2,383 to 5,736 s each on 4 vCPUs (AMD EPYC, Intel Xeon).", "r²SCAN relaxation, 128 runs (162 atoms): 90 to 1,083 s each on 16 vCPUs (AMD EPYC, Intel Xeon).", "HSE06 single point, 4 runs (162 atoms): 473 to 665 s each on 16 vCPUs (AMD EPYC, Intel Xeon)."]}